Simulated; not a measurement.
{"formula": "Lu6Ge4O17", "space_group": "P2/c", "property": "vacancy", "of": {"defect": "O vacancy", "site": ["O", "2e", 0, 0.5296, 0.25], "charge": 0}, "method": {"name": "r²SCAN supercell, relaxed in a fixed cell", "program": "dft", "known_error": "In 25 pure metals the vacancy's energy was 0.3 eV from the measured one on average and up to 1.1 eV off, and O's in twelve oxides 0.8 eV and up to 1.9; no alloy or metallic compound was checked, and of magnetic compounds only two oxides, whose O vacancies were 0.3 and 0.9 eV too high."}, "notes": ["It is in a supercell of 108 atoms that repeats every 12.0 Å.", "In the compound the chemical potential of O is at most its element's, and wherever it is lower, the vacancy costs less by as much.", "Only the neutral defect was calculated, though in a crystal with a gap a charged one may cost less.", "An element's sites are numbered in the order in which the structure lists them.", "The remaining notes are on the crystal's structure and ground state.", "The gap in r²SCAN is typically 20 to 30% too narrow, by our tests."], "structure": {"cell": {"a": 10.89, "b": 6.868, "c": 10.528, "beta": 111.58}, "sites": [["Lu", "4g", 0.073, 0.1617, 0.4266], ["Lu", "4g", 0.3304, 0.4053, 0.6946], ["Lu", "4g", 0.4515, 0.2533, 0.0256], ["Ge", "4g", 0.117, 0.3613, 0.8967], ["Ge", "4g", 0.2764, 0.0761, 0.229], ["O", "2e", 0, 0.5296, 0.25], ["O", "4g", 0.0549, 0.1558, 0.9488], ["O", "4g", 0.1286, 0.1426, 0.2482], ["O", "4g", 0.1461, 0.4477, 0.5128], ["O", "4g", 0.2573, 0.1122, 0.6119], ["O", "4g", 0.2597, 0.3239, 0.8623], ["O", "4g", 0.344, 0.2764, 0.1722], ["O", "4g", 0.4005, 0.0222, 0.3872], ["O", "4g", 0.4855, 0.4229, 0.6126]], "relaxed_in": "r²SCAN", "starting_structure": "a measured one from the Crystallography Open Database"}, "values": {"formation_energy_with_its_atom_put_in_its_element_eV": 3.49, "the_same_with_no_atom_moved_eV": 4.6, "element_as": "O₂ molecules", "change_of_net_moment_muB": 0.0}, "ground_state": {"method": "r²SCAN", "program": "dft", "energy_above_hull_meV_per_atom": 14, "magnetic_order": "none"}, "notes_on_the_results": {"notes": ["Of the sites that DFT relaxed, the cheapest is O1.", "Relaxing moves the nearest atoms: 2 Ge by 0.27 Å inwards. The only distance that shortens by 0.4 Å or more, to under 3.6 Å, is Ge–Ge, from 3.20 to 2.58 Å.", "The crystal's gap in r²SCAN is 4.14 eV, and the vacancy leaves no level deep in it, and no free electrons or holes. Its filled levels lie in the valence band or near it, so any electrons that it frees lie that low, which doesn't rule out a deep donor.", "A learned potential (PET-OMat) gave DFT its first guesses, and found no other low minimum by pushing the atoms around this vacancy. From the undistorted crystal, DFT reached the same energy. Also relaxed: O6, 0.75 eV higher (its largest move is Ge's 0.37 Å and its highest filled level lies about 0.8 eV above the valence band). Further sites were relaxed only with that potential, which puts O4, O8, O5 and 4 more higher, though it can misrank them."]}, "run_times": {"this_property": ["The learned potential PET-OMat, relaxations of a supercell with a vacancy (107 atoms, 9 defect positions): 1.9 min on 16 vCPUs (AMD EPYC).", "r²SCAN relaxation in a fixed cell, 5 runs (4 k-points): from 34 s (108 atoms, 5 steps) to 45 s (107 atoms, 7 steps) on 16 vCPUs (AMD EPYC), summing to 3.3 min.", "r²SCAN single point, 12 runs: from 19 s (54 atoms, 32 k-points) to 66 s (107 atoms, 16 k-points) on 16 vCPUs, summing to 8.7 min.", "r²SCAN single point (54 atoms, 8 k-points): 34 s on 4 vCPUs (AMD EPYC).", "Together these used 3.7 vCPU-hours.", "Its runs, timed or not, include those on the perfect crystal, but not any shared ones behind its element's energy."]}}